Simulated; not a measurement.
{"formula": "ScCrRu2C", "space_group": "P4/mmm", "property": "plasma frequency and Fermi velocity", "method": {"name": "r²SCAN", "program": "The DFT code and BoltzTraP2 26.3.1", "known_error": "In our tests on 28 metals, its plasma frequencies missed the measured ones by 13% in the median and were mostly too high, most of all in the magnets Fe and FeSn, at 1.7 and 2.6 times the measured."}, "notes": ["BoltzTraP2 interpolated the bands from 936 irreducible k-points. The sums over the Fermi surface are at 300 K, without spin–orbit coupling. The plasma frequency is Drude's, unscreened. All electrons are taken to have one mean free path λ, which isn't calculated. Correlations that make electrons heavier are left out.", "These are the figures of the magnetic order that is given, and can change much with that order.", "The remaining notes are on the crystal's structure and ground state.", "r²SCAN puts the magnetic metals Cr, Fe and Co too low in energy beside many of their compounds, so one that has been made can seem unstable, most of all where that element is among its competing phases.", "r²SCAN can give a metal moments that are too large, or that the real one lacks, and can choose the wrong order."], "structure": {"cell": {"a": 4.107, "c": 3.957}, "sites": [["Sc", "1a", 0, 0, 0], ["Cr", "1c", 0.5, 0.5, 0], ["Ru", "2e", 0, 0.5, 0.5], ["C", "1d", 0.5, 0.5, 0.5]], "relaxed_in": "r²SCAN", "starting_structure": "a calculated one from the Alexandria database"}, "values": {"plasma_frequency_eV": 2.3, "rms_fermi_velocity_1e5_m_per_s": 3.89, "resistivity_times_mean_free_path_1e-16_ohm_m2": 38.7, "lowest_plasma_frequency_eV": 2.22, "highest_plasma_frequency_eV": 2.44, "resistivity_times_mean_free_path_along_best_axis_1e-16_ohm_m2": 34.9, "resistivity_times_mean_free_path_along_worst_axis_1e-16_ohm_m2": 40.8}, "ground_state": {"method": "r²SCAN", "program": "dft", "energy_above_hull_meV_per_atom": 26, "magnetic_order": "antiferromagnetic"}, "notes_on_the_results": {"notes": ["The plasma frequency is 2.22 eV in the ab plane and 2.44 along c, with a root mean square of 2.30. On their own k-mesh, these sums have 0.18 states per eV and atom at the Fermi level.", "The resistivity times λ is 40.8 × 10⁻¹⁶ Ω m² in the ab plane and 34.9 along c, with a harmonic mean of 38.7."]}, "run_times": {"this_property": ["r²SCAN single point with band energies, 8 runs (10 atoms, 9×9×9 k-mesh, spin-polarised): from 8 s (bands at 59 k-points) to 31 s (bands at 320 k-points) on 16 vCPUs (AMD EPYC), summing to 3.0 min.", "BoltzTraP2, band interpolation and Boltzmann transport, 4 runs (10 atoms, 12 bands): from 4 s (59 irreducible k-points) to 9 s (936 irreducible k-points) on 4 vCPUs (AMD EPYC), summing to 26 s.", "Together these used 50 vCPU-minutes."]}}